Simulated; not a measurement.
{"formula": "FeTiO3", "space_group": "P1", "property": "infrared spectrum", "method": {"name": "r²SCAN+U (U = 2.5 eV on Fe and 1.4 eV on Ti), from the harmonic vibrations at Γ and the Born charges, with those charges from Berry phases, and with the electronic permittivity in HSE06", "program": "dft", "known_error": "In our tests of r²SCAN on 200 measured infrared and Raman lines of 41 crystals, half of the frequencies were within 1.6% and nine in ten within 7%, soft ones worst, but no intensity was compared with a measurement; none of those tests was on a magnet."}, "notes": ["In our tests HSE06's electronic permittivity was 5% below the measured one in MnO, and 7 to 25% below PBEsol+U's in four oxides.", "By symmetry, the optical modes are 27A, seen in both Raman and infrared spectra.", "Only a few kinds of bond are examined in naming a mode's motion, so it may also stretch others.", "The lines are at their harmonic, transverse frequencies. Stability away from Γ wasn't calculated. Intensities are areas, averaged over directions and for a mole of the formula as it's written. A relative one has the largest as 100. Only the main shares of the kinetic energy are given.", "The remaining notes are on the crystal's structure and ground state.", "The crystal's structure is within 0.1 Å of space group P-1.", "In our tests on oxides, the gap in r²SCAN with a U missed measured ones by 0.5 eV on average, and was about as often too wide as too narrow.", "r²SCAN+U can choose the wrong magnetic order, or give one to a crystal that really has none.", "With a U, an order of the d orbitals can distort a crystal far more than it really does."], "caution": "Some of these results are doubtful; see the notes after them.", "structure": {"cell": {"a": 5.078, "b": 5.108, "c": 5.515, "alpha": 63.23, "beta": 89.99, "gamma": 60.24}, "sites": [["Fe", "1a", 0, 0, 0], ["Fe", "1a", 0.2948, 0.4211, 0.8707], ["Ti", "1a", 0.5012, 0.002, 0.497], ["Ti", "1a", 0.791, 0.4189, 0.3739], ["O", "1a", 0.0817, 0.2237, 0.1917], ["O", "1a", 0.2027, 0.1983, 0.6662], ["O", "1a", 0.426, 0.4856, 0.2057], ["O", "1a", 0.585, 0.5438, 0.6675], ["O", "1a", 0.6947, 0.8758, 0.2057], ["O", "1a", 0.8633, 0.9314, 0.6752]], "relaxed_in": "r²SCAN+U (U = 2.5 eV on Fe and 1.4 eV on Ti)", "starting_structure": "a measured one from the Crystallography Open Database"}, "values": {"infrared_active_lines": 27, "strongest_line_cm-1": 283, "its_intensity_km_per_mol": 902, "total_intensity_km_per_mol": 6015, "highest_polar_longitudinal_frequency_cm-1": 777, "lines": [{"frequency_cm-1": 171, "symmetry": "A", "relative_intensity": 0, "raman_active": true, "kinetic_energy": "Fe 82%, Ti 15%"}, {"frequency_cm-1": 193, "symmetry": "A", "relative_intensity": 4, "raman_active": true, "kinetic_energy": "Fe 88%"}, {"frequency_cm-1": 198, "symmetry": "A", "relative_intensity": 3, "raman_active": true, "kinetic_energy": "Fe 84%"}, {"frequency_cm-1": 211, "symmetry": "A", "relative_intensity": 6, "raman_active": true, "kinetic_energy": "Fe 59%, Ti 27%"}, {"frequency_cm-1": 226, "symmetry": "A", "relative_intensity": 4, "raman_active": true, "kinetic_energy": "Fe 57%, Ti 31%"}, {"frequency_cm-1": 237, "symmetry": "A", "relative_intensity": 0, "raman_active": true, "kinetic_energy": "Ti 77%, Fe 17%"}, {"frequency_cm-1": 252, "symmetry": "A", "relative_intensity": 44, "raman_active": true, "kinetic_energy": "Fe 48%, O 47%"}, {"frequency_cm-1": 263, "symmetry": "A", "relative_intensity": 2, "raman_active": true, "kinetic_energy": "O 84%"}, {"frequency_cm-1": 279, "symmetry": "A", "relative_intensity": 0, "raman_active": true, "kinetic_energy": "O 96%"}, {"frequency_cm-1": 283, "symmetry": "A", "relative_intensity": 100, "raman_active": true, "kinetic_energy": "O 74%, Ti 20%", "motion": "stretches Ti–O"}, {"frequency_cm-1": 298, "symmetry": "A", "relative_intensity": 87, "raman_active": true, "kinetic_energy": "O 77%, Ti 18%", "motion": "stretches Ti–O"}, {"frequency_cm-1": 326, "symmetry": "A", "relative_intensity": 3, "raman_active": true, "kinetic_energy": "O 50%, Ti 46%", "motion": "stretches Ti–O"}, {"frequency_cm-1": 336, "symmetry": "A", "relative_intensity": 3, "raman_active": true, "kinetic_energy": "Ti 52%, O 43%", "motion": "stretches Ti–O"}, {"frequency_cm-1": 368, "symmetry": "A", "relative_intensity": 7, "raman_active": true, "kinetic_energy": "O 72%, Ti 21%"}, {"frequency_cm-1": 372, "symmetry": "A", "relative_intensity": 2, "raman_active": true, "kinetic_energy": "O 84%"}, {"frequency_cm-1": 395, "symmetry": "A", "relative_intensity": 70, "raman_active": true, "kinetic_energy": "O 89%"}, {"frequency_cm-1": 413, "symmetry": "A", "relative_intensity": 58, "raman_active": true, "kinetic_energy": "O 94%"}, {"frequency_cm-1": 456, "symmetry": "A", "relative_intensity": 0, "raman_active": true, "kinetic_energy": "O 78%, Ti 21%"}, {"frequency_cm-1": 464, "symmetry": "A", "relative_intensity": 0, "raman_active": true, "kinetic_energy": "O 85%", "motion": "stretches Ti–O"}, {"frequency_cm-1": 469, "symmetry": "A", "relative_intensity": 2, "raman_active": true, "kinetic_energy": "O 74%, Ti 23%"}, {"frequency_cm-1": 486, "symmetry": "A", "relative_intensity": 77, "raman_active": true, "kinetic_energy": "O 67%, Ti 32%", "motion": "stretches Ti–O"}, {"frequency_cm-1": 515, "symmetry": "A", "relative_intensity": 68, "raman_active": true, "kinetic_energy": "O 86%", "motion": "stretches Ti–O"}, {"frequency_cm-1": 527, "symmetry": "A", "relative_intensity": 98, "raman_active": true, "kinetic_energy": "O 86%", "motion": "stretches Ti–O"}, {"frequency_cm-1": 597, "symmetry": "A", "relative_intensity": 2, "raman_active": true, "kinetic_energy": "O 89%", "motion": "stretches Ti–O"}, {"frequency_cm-1": 602, "symmetry": "A", "relative_intensity": 1, "raman_active": true, "kinetic_energy": "O 86%", "motion": "stretches Ti–O"}, {"frequency_cm-1": 680, "symmetry": "A", "relative_intensity": 22, "raman_active": true, "kinetic_energy": "O 95%", "motion": "stretches Ti–O"}, {"frequency_cm-1": 688, "symmetry": "A", "relative_intensity": 0, "raman_active": true, "kinetic_energy": "O 99%", "motion": "stretches Ti–O"}]}, "ground_state": {"method": "r²SCAN+U", "program": "dft", "energy_above_hull_meV_per_atom": 0, "magnetic_order": "antiferromagnetic"}, "notes_on_the_results": {"notes": ["The second strongest line, at 527 cm⁻¹, is 98% as strong as the strongest, so a small error could make them change places.", "The Born charges, as means over directions and each element's atoms, are 2.50 for Fe, 5.10 for Ti and −2.53 for O. A line's dipole needn't follow from the mean Born charges, since their principal values run from 3.76 to 5.84 for Ti and from −3.87 to −1.31 for O.", "The remaining notes are on the crystal's structure and ground state.", "The crystal's relaxation began in space group R-3 with 10 atoms in the primitive cell, and didn't keep that symmetry."]}, "run_times": {"this_property": ["r²SCAN+U finite-difference Γ-point phonons with their ground state (20 atoms, 80 k-points, spin-polarised): 2.0 h on 16 vCPUs (AMD EPYC).", "r²SCAN+U single point with Berry-phase polarisation, 61 runs (20 atoms, 144 k-points, spin-polarised): 2.3 to 4.0 min each on 16 vCPUs (AMD EPYC), summing to 3.3 h.", "HSE06 single point (20 atoms, 24 k-points, spin-polarised): 15 min on 16 vCPUs (AMD EPYC).", "HSE06 DFPT permittivity and Born charges with their ground state (20 atoms, 24 k-points, spin-polarised): 52 min on 32 vCPUs (AMD EPYC).", "Together these used 117 vCPU-hours."]}}